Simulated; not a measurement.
{"formula": "V3Si0.25Sb0.75", "space_group": "Pm-3n", "property": "random alloy", "of": {"alloy": "V3Si1-xSbx", "x": 0.75}, "method": {"name": "r²SCAN on a special quasirandom cell of 64 atoms, at 0 K and without the entropy of mixing", "program": "The DFT code, and icet 4.0 for the arrangement", "known_error": "We have no test on such alloys, and in our tests on eight alloys of two metals, the mixing energy missed the measured or fitted one by 17 meV per atom on average, and by 48 in Cu–Au."}, "notes": ["The cell holds only 4 Si atoms, so it is a rough stand-in for a random alloy.", "The distances are means over each shared site's 12 nearest atoms."], "structure": {"cell": {"a": 4.854}, "sites": [["V", "6c", 0.25, 0, 0.5], [{"Si": 0.25, "Sb": 0.75}, "2a", 0, 0, 0]], "relaxed_in": "r²SCAN", "starting_structure": "one between the relaxed V3Si and V3Sb, both begun in the structure of V3Si, which is a measured one from the Crystallography Open Database"}, "values": {"mixing_energy_meV_per_atom": 7.1, "interaction_parameter_eV_per_shared_site": 0.151, "formation_energy_eV_per_atom": -0.329, "net_spin_moment_μB_per_atom": 0.0, "density_g_per_cm3": 7.3, "volume_Å3_per_atom": 14.29, "volume_above_vegards_law_percent": 0.3, "mean_nearest_neighbour_distances_Å": {"V–Si": 2.64, "V–Sb": 2.74}}, "ground_state": {"method": "r²SCAN", "program": "dft", "energy_above_hull_meV_per_atom": 7}, "notes_on_the_results": {"notes": ["The mixing energy takes the end members on the cell's own k-points, and would be 7.0 meV per atom with them on their usual meshes. In our tests on small cells of metals, the k-points left errors of up to 4 meV per atom in the mixing energy.", "The cell's spins were started in the ferromagnetic order that was found for V3Si. No other start was tried, so a lower state may exist, and a real alloy's spins may be disordered. The mixing energy is taken from each end member's own lowest state, which for V3Sb has no moments.", "The cell ended with next to no moment.", "The structure is the supercell's average, in V3Si's symmetry, and the atoms lie up to 0.13 Å from its sites. A learned potential took the relaxation's first steps, and DFT finished it.", "The formation energy is relative to bcc V, rhombohedral Sb and diamond Si."]}, "run_times": {"this_property": ["r²SCAN single point, 11 runs (8 atoms): from 5 s (500 k-points, light settings) to 45 s (500 k-points, spin-polarised, light settings) on 4 vCPUs, summing to 2.8 min.", "r²SCAN single point, 3 runs (16 atoms, spin-polarised, light settings): from 6 s (6×6×6 k-mesh) to 16 s (250 k-points) on 16 vCPUs (AMD EPYC), summing to 32 s.", "r²SCAN relaxation (8 atoms, 500 k-points, spin-polarised, 4 steps): 4 s on 16 vCPUs (AMD EPYC).", "r²SCAN single point with band energies, 2 runs (8 atoms, 864 k-points, bands at 85 k-points, spin-polarised): 16 to 19 s each on 4 vCPUs (AMD EPYC).", "The learned potential PET-OMat, first guess at the structure, which DFT may not use (8 atoms): 10 s on 4 vCPUs (AMD EPYC).", "r²SCAN single point, 8 runs (8 atoms): from 4 s (432 k-points, light settings) to 25 s (500 k-points, spin-polarised, light settings) on 4 vCPUs (AMD EPYC), summing to 79 s.", "r²SCAN single point, 6 runs: from 10 s (16 atoms, 6×6×6 k-mesh, spin-polarised, light settings) to 4.4 min (64 atoms, 120 k-points) on 16 vCPUs (AMD EPYC), summing to 6.2 min.", "r²SCAN relaxation, 2 runs (8 atoms): 7 s (256 k-points, 4 steps) and 7 s (500 k-points, 2 steps) on 4 vCPUs (AMD EPYC).", "r²SCAN relaxation, 2 runs (64 atoms, 4×4×4 k-mesh, spin-polarised, 4 steps): 7.8 to 9.2 min each on 16 vCPUs (AMD EPYC).", "r²SCAN single point with band energies (8 atoms, 500 k-points, bands at 85 k-points): 10 s on 4 vCPUs (AMD EPYC).", "The learned potential PET-OMat, relaxations of the shaken end members, with the choice of their supercell (64 atoms): 19 s on 4 vCPUs (AMD EPYC).", "icet and the learned potential PET-OMat, search for a special quasirandom structure, and its relaxation to start DFT from (64 atoms): 26 s on 4 vCPUs (AMD EPYC).", "Together these used 6.7 vCPU-hours.", "Its runs, timed or not, include those on its pure end members."]}}